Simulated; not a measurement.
{"formula": "Zr6NiGa2", "space_group": "P-62m", "property": "surface energy and work function", "of": {"face": "(1 0 -1 0)", "termination": "Zr, with Ga at 0.49 Å beneath it as cut"}, "method": {"name": "r²SCAN on a slab", "program": "dft", "known_error": "In our r²SCAN tests on four faces of Fe and Ni, work functions were 0.25 to 1.0 eV too low, and Fe's mean surface energy matched measurement; other magnets' are untested."}, "notes": ["Those differ slightly, which adds to the error of any difference between the runs, and can by itself fail a check.", "The slab was started in the crystal's magnetic order, and no other was tried at the face.", "The surface stress is rough: in our test on one face of a metal, it went from 0.8 to 1.9 N/m with the mesh and the thickness.", "The cut breaks 22.6 Zr–Ga (2.92 to 2.97 Å) and 15.1 Zr–Zr (3.17 Å) bonds per nm², for the two new faces together.", "The slab is bare and stoichiometric. A learned potential (PET-OMat) chose its cut and starting positions, from which r²SCAN relaxed it. A reconstruction may have been missed, and no other thickness was tried."], "caution": "The crystal's structure or ground state is in some doubt; see the notes after the results.", "values": {"surface_energy_J_per_m2": 1.81, "work_function_eV": 3.74, "tensile_surface_stress_averaged_over_directions_N_per_m": 1.5, "outer_atoms_move_out_from_slab_middle_A": {"Zr": -0.13}}, "structure": {"cell": {"a": 7.816, "c": 3.393}, "sites": [["Zr", "3f", 0.4053, 0, 0], ["Zr", "3g", 0.7477, 0, 0.5], ["Ni", "1a", 0, 0, 0], ["Ga", "2d", "1/3", "2/3", 0.5]], "relaxed_in": "r²SCAN", "starting_structure": "a calculated one from the Materials Project", "slab": {"atoms": 18, "thickness_A": 13.5, "surface_cell": {"a": 3.39, "b": 7.82, "gamma": 90.0}}}, "ground_state": {"method": "r²SCAN", "program": "dft", "energy_above_hull_meV_per_atom": 10, "magnetic_order": "ferromagnetic", "kind_of_order_is_decided_in_this_method": false}, "notes_on_the_results": {"notes": ["The remaining notes are on the crystal's structure and ground state.", "The magnetic order is undecided, since the lowest states are too close to rank with confidence. DFT often gives a metal weak moments that the real one lacks, so this one's may not be real."]}, "run_times": {"this_property": ["The learned potential PET-OMat, first guess at the structure, which DFT may not use (9 atoms): 7 s on 4 vCPUs (AMD EPYC).", "The learned potential PET-OMat, screening and relaxations of candidate slabs, 3 runs (at most 96 atoms): from 27 s (1 face) to 2.1 min (8 faces) on 16 vCPUs (AMD EPYC), summing to 3.3 min.", "r²SCAN relaxation in a fixed cell (27 atoms, 33 k-points, spin-polarised, cell with vacuum, 5 steps): 8 s on one H100 GPU.", "r²SCAN relaxation in a fixed cell (36 atoms, 25 k-points, spin-polarised, cell with vacuum, 5 steps): 2.6 min on 16 vCPUs (AMD EPYC).", "r²SCAN single point, 4 runs (spin-polarised): from 35 s (9 atoms, 980 k-points) to 4.0 min (27 atoms, 64 k-points, cell with vacuum) on 16 vCPUs, summing to 11 min.", "r²SCAN single point (9 atoms, 1,088 k-points, spin-polarised): 18 min on 4 vCPUs (Intel Xeon 6975P-C).", "r²SCAN relaxation in a fixed cell (18 atoms, 55 k-points, spin-polarised, cell with vacuum, 5 steps): 97 s on 16 vCPUs (Intel Xeon).", "r²SCAN single point (18 atoms, 112 k-points, spin-polarised, cell with vacuum): 2.1 min on 16 vCPUs (Intel Xeon).", "Together these used 6.7 vCPU-hours and 8 s of an H100.", "These runs were for 3 cuts of its faces together."]}}